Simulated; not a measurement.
{"film": "amorphous Zr₂Al₂O₇", "gas": "H₂O", "bond": "Zr–O", "reaction": "Zr–O + H₂O → Zr–OH + H–O", "method": "Plane-wave PAW DFT in VASP 6.6.1, at Γ, in fixed periodic cells with one molecule and no spin. The learned potential PET-MAD, with D3(BJ), proposed paths from each bond's roomiest sides, chose the bonds that DFT repeats, and chose the optimiser's steps. r²SCAN+rVV10 converged every minimum and saddle on its own forces at 400 eV, and relaxed down both sides of each saddle. Vibrations, and the energies that an outcome or a doubt quotes, are also at those settings. The other energies are single points at those structures, at 600 eV and with harder PAW datasets for most non-metals, in r²SCAN+rVV10, r²SCAN, rev-vdW-DF2 and PBE0-D3(BJ), of which the last three may prefer other structures. The top and the products were also tried as a triplet and with opposed spins, in r²SCAN+rVV10.", "cells": "The film is modelled by 6 periodic cells, with no surface, which were chosen from 8 for a low energy and a wide gap. First the learned potential PET-MAD-S 1.6 quenched them from the melt at a median of about 60 K/ps, with springs to keep hot anions from pairing. r²SCAN, in an earlier build of our DFT code, then aged each by keeping whichever of over 100 local disturbances lowered it, and r²SCAN+rVV10 relaxed it to zero stress. This record uses 3 of them, with their atoms relaxed again in VASP.", "atoms_in_a_cell": {"Al": 20, "O": 70, "Zr": 20}, "check_against_measurements": "These reactions missed our check against the literature, which is thin, and covers only H₂O and H₂ at Si–O, Ge–O, Si–Si and Si–N. With zero-point energies, r²SCAN+rVV10's lowest energies of reaction were 0.5 to 1.6 eV under four measured enthalpies, in silica, a sodium silicate and amorphous silicon, with one sign right. That mean error of 1.1 eV, or 530% of their size, misses both our first mark of 35% and the looser 0.3 eV that replaced it. Looking afterwards, we found each measured value between our lowest and typical ones, so these quickly made cells' most strained bonds are probably weaker than those that such measurements see. Only two of three measured orders were right, as H₂ came out harder to free from silicon than from its nitride. Two barriers met their mark of 25% on average, which says little: H₂'s release from silicon was 36% too high, and SiO₂'s typical barrier for H₂O matched a value that a model only extrapolates from the growth of cracks.", "known_errors": "In 14 such reactions of small molecules, all four functionals put the top too low against CCSD(T), by 0.16 to 0.23 eV on average (12 to 18%). So their agreement doesn't bound the error, and a rate may be 10³ to 10⁴ times too high at 25 °C, though tunnelling would raise the true one. Their energies of reaction were 0.03 to 0.05 eV off (4 to 8%). At 26 bonds in films, none of them a sulphide or selenide, our second DFT code agreed in r²SCAN+rVV10 to about 0.01 eV (1 to 2%). So did a 2×2×2 mesh, but for In₂O₃ and silicon's Si–Si, where it was 0.05 to 0.08 eV higher (3 to 13%). The search can miss the molecule's lowest pose near a bond, which leaves a barrier too low. The rest is by the learned potential. In a cell twice as wide, tops moved by 0.05 eV on average (3%) and products by 0.08 eV (13%), mostly down. The choice of random bonds leaves a typical value unsure by about 0.2 eV (11% of a top, and 27% of an energy of reaction), and a lowest value depends on these cells' few most strained bonds. The search is less sure in a film with a metal. In three of six such cases, twice the effort found a top or products 0.3 to 0.4 eV lower (about half the lowest values' mean size). It moved medians by up to 0.4 eV (45% of their mean size) for H₂O, and by up to 1.9 eV (160%) for HBr in Al₂O₃, so a large molecule's typical values in a dense film mean little.", "definitions": "The molecule H–Y splits across one of the film's bonds M–X, to give M–Y and X–H. Here M is Zr, X is O, and Y is the molecule's O. At a metal, Y usually ends among several cations, of which M is only one and needn't be the nearest, so a film's different bonds can give much the same products. Energies over the free gas include the strain of making room in a cell of fixed volume, which a surface would spare, and which can outweigh the bonds' own energies in a dense film or for a large molecule. The molecule reacts alone, inside the film. A second molecule, a surface, a charge or a radical can lower the barrier greatly. Other reactions, as where H goes to an atom that isn't bonded to M, weren't searched, and may be easier or end lower. These products too may lie lower once they have moved further apart. The top is the path's highest saddle, and the barrier counts from the lowest minimum found before it, which is usually the intact molecule near the bond or bound to M. Its way through the film to that minimum isn't included, and may be the slower step. The potential also proposed other forms of the molecule and of the products near the path's two ends, and the ways between those and the path weren't followed. The energy of reaction is that of the products' lowest form found. Where the film relaxed lower once the gas was taken away, energies count from that. Rates are for one bond, by harmonic transition-state theory, with no tunnelling or back reaction. Only the molecule, M, X and X's own H vibrate, none more softly than 60 cm⁻¹. A prefactor goes with the barrier as given, and so holds the zero-point term. The rate at 1 bar is the rate once there times the chance that a molecule is there, in equilibrium with an ideal gas, and free energies have each gas at 1 bar. The film needn't last at these temperatures.", "search": "The cells have 402 such bonds. The potential searched 24 at random, and 24 more whose tops or products were their cell's lowest in a quicker look at the rest. At the random ones it found a saddle at 9, products that didn't last at 8, other bonds reacting too or instead at 4, no path at 2 and the molecule falling apart once it was put there at 1. Those counts aren't DFT's.", "summary_eV": {"the lowest top over the free gas": {"note": "Of the 6 bonds studied, the molecule splits at another bond first at 2 and falls apart from a start with the bond already open at 1. The lowest start from which it falls apart lies about 0.1 eV under the free gas, in r²SCAN+rVV10."}, "the barrier at the bond with the lowest top": {"note": "Of the 6 bonds studied, the molecule splits at another bond first at 2 and falls apart from a start with the bond already open at 1."}, "the lowest energy of reaction": {"r²SCAN+rVV10": -1.0, "r²SCAN": -0.7, "rev-vdW-DF2": -0.8, "PBE0-D3(BJ)": -0.87}, "a typical top over the free gas": {"r²SCAN+rVV10": 1.99, "r²SCAN": 2.27, "rev-vdW-DF2": 2.16, "PBE0-D3(BJ)": 1.99, "note": "It's over 2 bonds. The potential found a path of this reaction's own at only 10 of 24 random bonds. Of the 3 typical bonds studied, the molecule splits at another bond first at 1. M and X stay bonded at 2 of them. A doubt at one of them: The path's stretches weren't all joined by saddles' own descents, so it may have a further hump. A doubt at one of them: The path's stretches weren't all joined by saddles' own descents, so it may have a further hump. The path's own end is only 0.00 eV under its top, so the way on to the products' lowest form may pass higher."}, "a typical barrier": {"note": "None is given at a metal, where it would mostly measure dragging a bound molecule from another cation to a crowded bond."}, "a typical energy of reaction": {"r²SCAN+rVV10": 1.44, "r²SCAN": 1.71, "rev-vdW-DF2": 1.66, "PBE0-D3(BJ)": 1.4, "note": "It's over 3 bonds. The potential found a path of this reaction's own at only 10 of 24 random bonds. M and X stay bonded at 3 of them."}}, "methods_agree_on": {"the sign of the lowest energy of reaction": true, "the sign of a typical energy of reaction": true, "the order of the bonds' tops": true, "the order of their energies of reaction": false}, "bonds": [{"cell": 1, "atoms_M_and_X": [104, 55], "chosen_for": "low products", "outcome": "By the potential, the molecule splits at another bond first, so only these products are given, as DFT relaxed them from the potential's. M and X stay bonded in the products.", "over_the_free_gas_and_the_bare_film_eV": {"products": {"r²SCAN+rVV10": -1.0, "r²SCAN": -0.7, "rev-vdW-DF2": -0.81, "PBE0-D3(BJ)": -0.86}}, "r²SCAN+rVV10": {"zero-point_energies_to_add_eV": {"products": 0.16}, "bare_film": {"M's_neighbours_Å": "O 1.97, O 2.00, O 2.03, O 2.09, O 2.11, O 2.49", "X's_neighbours_Å": "Zr 1.97, Zr 2.22, Zr 2.23", "angles_at_X_from_M_degrees": [104, 146], "distances_Å": {"M–X": 1.97}, "Bader_charges": {"M": 2.61, "X": -1.28}, "gap_at_Γ_eV": {"r²SCAN+rVV10": 4.29, "PBE0-D3(BJ)": 6.2}}, "products": {"distances_Å": {"M–X": 2.15, "M–Y": 2.22, "Y–H": 2.39, "X–H": 0.99}, "Bader_charges": {"M": 2.65, "X": -1.35, "Y": -1.39, "H": 0.64}, "Y's_neighbours_Å": "H 0.99, Al 2.18, Zr 2.22, Zr 2.31", "other_bonds_changed": {"made": {"Al–O(Y)": 1, "Al–O": 1, "O(X)–Zr": 1, "Zr–O(Y)": 1}, "parted": {"O(X)–Zr": 1}}, "gap_at_Γ_eV": {"r²SCAN+rVV10": 4.29, "PBE0-D3(BJ)": 6.23}}, "atoms_about_M_in_the_products_Å": "Zr(M) 0.00 0.00 0.00; O 1.97 -0.02 -0.39; O -0.76 -1.42 -1.23; O -1.89 0.54 0.70; O(X) 0.07 0.23 2.14; O 0.55 2.06 0.33; O(Y) 0.75 -1.90 0.87; O -0.93 1.69 -1.67; H 1.73 -1.82 0.83; H(H) 0.87 -0.20 2.55; Al 0.34 -2.97 -0.99; O -1.57 -2.23 1.82; Zr -2.13 -0.38 2.62; O 2.17 -2.46 -1.45; Zr 0.16 2.47 2.67; O 2.17 1.78 2.43; Zr 0.16 -2.60 2.99; O -1.62 1.57 3.41; O 2.04 -1.00 3.40; O 3.52 -2.22 1.11; O -0.81 -1.15 4.16; O 1.24 -4.23 0.07; Al 2.72 0.75 3.76; O 2.05 -3.61 2.95; O 1.44 0.88 5.02", "rates": {"25 °C": {"free_energy_of_reaction_eV": -0.38}, "400 °C": {"free_energy_of_reaction_eV": 0.3}, "900 °C": {"free_energy_of_reaction_eV": 1.18}}}}, {"cell": 1, "atoms_M_and_X": [107, 55], "chosen_for": "a low top", "outcome": "With the bond already open, the molecule falls apart. It was let go from a structure that the potential had relaxed with the molecule held together, which is no minimum, and which r²SCAN+rVV10 at 400 eV puts about 0.1 eV under the free gas. ", "over_the_free_gas_and_the_bare_film_eV": {"products": {"r²SCAN+rVV10": -1.0, "r²SCAN": -0.7, "rev-vdW-DF2": -0.8, "PBE0-D3(BJ)": -0.87}}, "r²SCAN+rVV10": {"zero-point_energies_to_add_eV": {"products": 0.16}, "bare_film": {"M's_neighbours_Å": "O 2.10, O 2.11, O 2.14, O 2.17, O 2.23, O 2.25, O 2.35", "X's_neighbours_Å": "Zr 1.97, Zr 2.22, Zr 2.23", "angles_at_X_from_M_degrees": [87, 146], "distances_Å": {"M–X": 2.23}, "Bader_charges": {"M": 2.64, "X": -1.28}, "gap_at_Γ_eV": {"r²SCAN+rVV10": 4.29, "PBE0-D3(BJ)": 6.2}}, "products": {"distances_Å": {"M–X": 2.95, "M–Y": 2.31, "Y–H": 2.38, "X–H": 0.99}, "Bader_charges": {"M": 2.62, "X": -1.34, "Y": -1.39, "H": 0.64}, "Y's_neighbours_Å": "H 0.99, Al 2.19, Zr 2.22, Zr 2.31", "other_bonds_changed": {"made": {"Al–O(Y)": 1, "Al–O": 1, "O(X)–Zr": 1, "Zr–O(Y)": 1}}, "gap_at_Γ_eV": {"r²SCAN+rVV10": 4.29, "PBE0-D3(BJ)": 6.23}}, "atoms_about_M_in_the_products_Å": "Zr(M) 0.00 0.00 0.00; O -0.38 -1.98 0.01; O -0.97 1.44 1.17; O -1.72 0.37 -1.18; O 1.89 -1.01 -0.05; O 0.53 -0.39 2.19; O(Y) 0.60 0.70 -2.12; O 1.89 1.60 0.40; H(H) 0.71 2.39 -0.45; H 1.58 0.78 -2.17; O(X) -0.08 2.83 -0.85; Zr -2.29 2.22 -0.37; O 1.09 -1.63 -2.92; O 3.37 0.38 -1.89; Zr -0.16 2.60 -2.99; Al 0.18 -0.37 -3.99; O 1.29 3.48 2.02; Al 2.56 3.35 0.76; O -2.04 3.14 -2.30; O -0.91 1.18 -4.23; O -1.78 4.17 0.41; O 1.82 2.58 -3.39; O 2.02 4.38 -0.57; O 2.02 0.14 -4.45; Zr 0.00 5.06 -0.33; O 0.40 4.65 -2.67", "rates": {"25 °C": {"free_energy_of_reaction_eV": -0.37}, "400 °C": {"free_energy_of_reaction_eV": 0.31}, "900 °C": {"free_energy_of_reaction_eV": 1.2}}}}, {"cell": 3, "atoms_M_and_X": [96, 55], "chosen_for": "being typical", "outcome": "The path has 2 saddles. The barrier counts from another minimum of the molecule's, which lies 0.20 eV under the path's start. With the rest of the film held, the reacting atoms have no unstable vibration at the top, so their softest stands in for it, and any rate is rougher. M and X stay bonded in the products.", "over_the_free_gas_and_the_bare_film_eV": {"before the top": {"r²SCAN+rVV10": 1.81, "r²SCAN": 2.09, "rev-vdW-DF2": 1.99, "PBE0-D3(BJ)": 1.81}, "top": {"r²SCAN+rVV10": 2.08, "r²SCAN": 2.35, "rev-vdW-DF2": 2.3, "PBE0-D3(BJ)": 2.01}, "products": {"r²SCAN+rVV10": 1.5, "r²SCAN": 1.76, "rev-vdW-DF2": 1.77, "PBE0-D3(BJ)": 1.38}}, "barrier_eV": {"r²SCAN+rVV10": 0.27, "r²SCAN": 0.27, "rev-vdW-DF2": 0.31, "PBE0-D3(BJ)": 0.2}, "r²SCAN+rVV10": {"zero-point_energies_to_add_eV": {"before the top": 0.09, "top": 0.09, "products": 0.15}, "each_step's_start,_saddle_and_end_over_the_path's_start,_at_the_search's_settings,_eV": [[0.09, 0.09, 0.05], [0.05, 0.05, -0.47]], "bare_film": {"M's_neighbours_Å": "O 2.11, O 2.14, O 2.15, O 2.17, O 2.28, O 2.30, O 2.42, O 2.49", "X's_neighbours_Å": "Al 1.87, Al 1.92, Zr 2.28, Zr 2.33", "angles_at_X_from_M_degrees": [99, 102, 135], "distances_Å": {"M–X": 2.28}, "Bader_charges": {"M": 2.65, "X": -1.54}, "gap_at_Γ_eV": {"r²SCAN+rVV10": 3.92, "PBE0-D3(BJ)": 5.81}}, "before the top": {"distances_Å": {"M–X": 2.34, "M–Y": 2.25, "Y–H": 1.01, "X–H": 2.77}, "Bader_charges": {"M": 2.67, "X": -1.54, "Y": -1.4, "H": 0.64}, "Y's_neighbours_Å": "H 1.01, H 1.09, Al 2.04, Zr 2.25", "other_bonds_changed": {"made": {"Al–O": 1, "Al–O(Y)": 1}, "parted": {"O–Zr(M)": 1, "O–Zr": 1}}, "gap_at_Γ_eV": {"r²SCAN+rVV10": 3.84, "PBE0-D3(BJ)": 5.83}}, "top": {"distances_Å": {"M–X": 2.57, "M–Y": 2.14, "Y–H": 1.11, "X–H": 1.27}, "Bader_charges": {"M": 2.65, "X": -1.51, "Y": -1.3, "H": 0.62}, "other_bonds_changed": {"made": {"Al–O": 1, "Zr–O(Y)": 1}, "parted": {"O–Zr(M)": 1, "O–Zr": 1}}, "gap_at_Γ_eV": {"r²SCAN+rVV10": 3.91, "PBE0-D3(BJ)": 5.88}}, "products": {"distances_Å": {"M–X": 2.29, "M–Y": 2.11, "Y–H": 2.39, "X–H": 1.04}, "Bader_charges": {"M": 2.66, "X": -1.44, "Y": -1.36, "H": 0.62}, "Y's_neighbours_Å": "H 0.97, Al 2.10, Zr 2.11, Zr 2.19", "other_bonds_changed": {"made": {"Al–O(Y)": 1, "Zr–O(Y)": 1}, "parted": {"Al–O(X)": 1, "O–Zr": 1, "O–Zr(M)": 1}}, "gap_at_Γ_eV": {"r²SCAN+rVV10": 3.93, "PBE0-D3(BJ)": 5.9}}, "atoms_about_M_at_the_top_Å": "Zr(M) 0.00 0.00 0.00; O -0.27 1.35 -1.48; O -0.69 -1.60 -1.04; O -1.85 0.86 0.54; O(Y) 1.12 0.12 1.81; H(H) 1.89 0.57 1.14; O 1.69 -1.54 0.15; O -0.95 -1.70 1.33; O 0.32 2.32 1.01; O(X) 2.39 0.93 0.03; H 1.41 -0.78 2.05; O -0.84 0.43 3.11; Al 3.31 -0.74 0.29; Al -0.79 -1.39 3.09; O 1.95 0.59 -2.83; Al 1.99 2.81 0.55; Zr 0.72 1.78 3.26; O 3.63 -0.95 -1.57; O 2.31 3.18 -1.20; O 2.52 2.41 2.20; O 0.74 -2.13 3.54; O 3.59 -0.82 2.24; Zr 3.73 1.33 -1.71; O 2.34 0.54 3.83; O 4.84 0.24 0.49; Zr 4.16 1.19 2.89", "rates": {"25 °C": {"log10_prefactor_per_s": 12.6, "log10_rate_once_there_per_s": 8.0, "log10_rate_at_1_bar_per_s": -32.0, "its_range_over_the_methods": [-36.6, -30.8], "free_energy_of_reaction_eV": 2.12}, "400 °C": {"log10_prefactor_per_s": 12.7, "log10_rate_once_there_per_s": 10.7, "log10_rate_at_1_bar_per_s": -12.2, "its_range_over_the_methods": [-14.2, -11.7], "free_energy_of_reaction_eV": 2.82}, "900 °C": {"log10_prefactor_per_s": 12.8, "log10_rate_once_there_per_s": 11.6, "log10_rate_at_1_bar_per_s": -5.3, "its_range_over_the_methods": [-6.5, -5.0], "free_energy_of_reaction_eV": 3.72}}}, "doubts": ["Some of these results are doubtful; see the notes after them."], "notes_on_the_results": {"doubts": ["The path's stretches weren't all joined by saddles' own descents, so it may have a further hump."]}}, {"cell": 3, "atoms_M_and_X": [97, 40], "chosen_for": "being typical", "outcome": "By DFT, the molecule splits at another bond first, so only these products are given, as DFT relaxed them from the potential's. M and X stay bonded in the products.", "over_the_free_gas_and_the_bare_film_eV": {"products": {"r²SCAN+rVV10": 1.32, "r²SCAN": 1.58, "rev-vdW-DF2": 1.58, "PBE0-D3(BJ)": 1.23}}, "r²SCAN+rVV10": {"zero-point_energies_to_add_eV": {"products": 0.16}, "bare_film": {"M's_neighbours_Å": "O 2.06, O 2.09, O 2.12, O 2.15, O 2.17, O 2.31, O 2.38", "X's_neighbours_Å": "Al 2.00, Zr 2.14, Zr 2.37, Zr 2.38", "angles_at_X_from_M_degrees": [87, 90, 129], "distances_Å": {"M–X": 2.38}, "Bader_charges": {"M": 2.66, "X": -1.46}, "gap_at_Γ_eV": {"r²SCAN+rVV10": 3.92, "PBE0-D3(BJ)": 5.81}}, "products": {"distances_Å": {"M–X": 2.33, "M–Y": 2.42, "Y–H": 3.9, "X–H": 0.98}, "Bader_charges": {"M": 2.65, "X": -1.38, "Y": -1.38, "H": 0.61}, "Y's_neighbours_Å": "H 0.97, Al 1.84, Zr 2.15, Zr 2.42", "other_bonds_changed": {"made": {"Al–O": 4, "Al–O(Y)": 1, "O–Zr": 2, "Zr–O(Y)": 1}, "parted": {"Al–O": 2, "Al–O(X)": 1, "O–Zr": 3, "O–Zr(M)": 1}}, "gap_at_Γ_eV": {"r²SCAN+rVV10": 4.02, "PBE0-D3(BJ)": 5.92}}, "atoms_about_M_in_the_products_Å": "Zr(M) 0.00 0.00 0.00; O -0.34 -1.32 1.46; O -1.08 1.41 1.06; O -1.48 0.34 -1.55; O 0.36 -1.86 -1.07; O 1.46 1.08 1.25; O(X) 0.93 1.90 -0.97; O(Y) 2.27 -0.79 0.22; H 2.41 -1.10 1.13; H(H) 0.93 2.19 -1.91; Zr 2.90 1.17 -0.39; Al -0.72 1.13 -2.94; O 2.58 -0.29 -2.00; Al 2.49 -2.01 -1.15; O 0.48 -0.21 -3.40; O 0.31 3.74 1.22; O -0.37 2.87 -2.76; O 2.49 -3.18 0.27; Zr 0.21 4.15 -0.83; Zr 2.35 0.65 -3.74; O 3.20 2.10 -2.37; O 4.74 0.33 0.20; O 4.26 -2.04 -1.62; O 0.77 1.78 -4.85; O 2.07 4.58 -1.77", "rates": {"25 °C": {"free_energy_of_reaction_eV": 1.95}, "400 °C": {"free_energy_of_reaction_eV": 2.62}, "900 °C": {"free_energy_of_reaction_eV": 3.48}}}}, {"cell": 3, "atoms_M_and_X": [98, 71], "chosen_for": "being typical", "outcome": "The path has 2 saddles. The barrier counts from another minimum of the molecule's, which lies 0.02 eV under the path's start. The molecule rests on another atom than M, and the barrier includes its move from there, where it may split more easily. With the rest of the film held, the reacting atoms have no unstable vibration at the top, so their softest stands in for it, and any rate is rougher. The products' lowest form is 0.40 eV under the path's own end. M and X stay bonded in the products.", "over_the_free_gas_and_the_bare_film_eV": {"before the top": {"r²SCAN+rVV10": 0.67, "r²SCAN": 0.95, "rev-vdW-DF2": 0.82, "PBE0-D3(BJ)": 0.66}, "top": {"r²SCAN+rVV10": 1.9, "r²SCAN": 2.19, "rev-vdW-DF2": 2.02, "PBE0-D3(BJ)": 1.97}, "products": {"r²SCAN+rVV10": 1.51, "r²SCAN": 1.8, "rev-vdW-DF2": 1.62, "PBE0-D3(BJ)": 1.6}}, "barrier_eV": {"r²SCAN+rVV10": 1.22, "r²SCAN": 1.23, "rev-vdW-DF2": 1.2, "PBE0-D3(BJ)": 1.31}, "r²SCAN+rVV10": {"zero-point_energies_to_add_eV": {"before the top": 0.13, "top": 0.11, "products": 0.14}, "each_step's_start,_saddle_and_end_over_the_path's_start,_at_the_search's_settings,_eV": [[0.0, 0.38, 0.31], [0.05, 1.23, 1.22]], "bare_film": {"M's_neighbours_Å": "O 1.95, O 2.06, O 2.07, O 2.15, O 2.23, O 2.47, O 2.53, O 2.78", "X's_neighbours_Å": "Zr 2.05, Zr 2.06, Zr 2.17", "angles_at_X_from_M_degrees": [111, 121], "distances_Å": {"M–X": 2.06}, "Bader_charges": {"M": 2.62, "X": -1.35}, "gap_at_Γ_eV": {"r²SCAN+rVV10": 3.92, "PBE0-D3(BJ)": 5.81}}, "before the top": {"distances_Å": {"M–X": 2.07, "M–Y": 3.12, "Y–H": 0.98, "X–H": 2.28}, "Bader_charges": {"M": 2.64, "X": -1.35, "Y": -1.43, "H": 0.64}, "Y's_neighbours_Å": "H 0.98, H 1.04, Al 2.04, Al 2.25", "other_bonds_changed": {"made": {"Al–O(Y)": 2}}, "gap_at_Γ_eV": {"r²SCAN+rVV10": 3.86, "PBE0-D3(BJ)": 5.75}}, "top": {"distances_Å": {"M–X": 2.12, "M–Y": 2.28, "Y–H": 1.99, "X–H": 0.97}, "Bader_charges": {"M": 2.66, "X": -1.34, "Y": -1.38, "H": 0.62}, "other_bonds_changed": {"made": {"Al–O": 4, "Al–O(Y)": 1, "O–Zr": 1}, "parted": {"Al–O": 1, "O–Zr": 1, "O(X)–Zr": 1}}, "gap_at_Γ_eV": {"r²SCAN+rVV10": 3.84, "PBE0-D3(BJ)": 5.78}}, "products": {"distances_Å": {"M–X": 2.12, "M–Y": 2.16, "Y–H": 3.35, "X–H": 0.98}, "Bader_charges": {"M": 2.68, "X": -1.33, "Y": -1.37, "H": 0.61}, "Y's_neighbours_Å": "H 0.97, Al 2.01, Zr 2.16", "other_bonds_changed": {"made": {"Al–O": 5, "Al–O(Y)": 1, "O–Zr(M)": 1, "O–Zr": 1}, "parted": {"Al–O": 1, "O–Zr": 1, "O–Zr(M)": 2, "O(X)–Zr": 1}}, "gap_at_Γ_eV": {"r²SCAN+rVV10": 3.9, "PBE0-D3(BJ)": 5.84}}, "atoms_about_M_at_the_top_Å": "Zr(M) 0.00 0.00 0.00; O -0.51 -1.22 1.58; O 0.83 1.89 0.14; O -1.88 -0.63 -0.59; O(X) 0.32 0.03 -2.10; H(H) 1.02 -0.62 -1.92; O(Y) 0.31 -2.11 -0.81; O -1.68 1.37 0.91; O 2.37 -0.67 -0.84; O 1.78 -0.02 1.93; H 0.06 -2.63 -0.03; O -1.40 1.89 -1.50; Al 2.20 -2.52 -1.34; Al -1.66 1.13 -3.13; Al 3.31 0.60 -1.82; O -2.27 -3.11 -0.15; O 2.14 -3.30 0.31; O 1.36 -2.16 -3.16; O -1.46 -0.57 -3.91; O -0.06 1.51 -3.97; Zr 0.59 -0.60 -4.21; O 2.54 0.43 -3.52; Al 1.56 2.14 -3.53; O -1.27 -3.50 -2.62; Al 0.45 -3.73 -3.11; O 1.59 -4.40 -1.90", "rates": {"25 °C": {"log10_prefactor_per_s": 13.3, "log10_rate_once_there_per_s": -7.4, "log10_rate_at_1_bar_per_s": -28.9, "its_range_over_the_methods": [-33.7, -28.9], "free_energy_of_reaction_eV": 2.11}, "400 °C": {"log10_prefactor_per_s": 13.5, "log10_rate_once_there_per_s": 4.3, "log10_rate_at_1_bar_per_s": -10.3, "its_range_over_the_methods": [-12.4, -10.3], "free_energy_of_reaction_eV": 2.75}, "900 °C": {"log10_prefactor_per_s": 13.7, "log10_rate_once_there_per_s": 8.4, "log10_rate_at_1_bar_per_s": -3.8, "its_range_over_the_methods": [-5.0, -3.8], "free_energy_of_reaction_eV": 3.58}}}, "doubts": ["Some of these results are doubtful; see the notes after them."], "notes_on_the_results": {"doubts": ["The path's stretches weren't all joined by saddles' own descents, so it may have a further hump.", "The path's own end is only 0.00 eV under its top, so the way on to the products' lowest form may pass higher."]}}, {"cell": 3, "atoms_M_and_X": [101, 75], "chosen_for": "a low top", "outcome": "The path has one saddle. The molecule rests on another atom than M, and the barrier includes its move from there, where it may split more easily. With the rest of the film held, the reacting atoms have no unstable vibration at the top, so their softest stands in for it, and any rate is rougher. With the final settings and zero-point energies next to no barrier is left, so it has no rate. The products' lowest form is 0.39 eV under the path's own end. M and X stay bonded in the products.", "over_the_free_gas_and_the_bare_film_eV": {"before the top": {"r²SCAN+rVV10": -0.09, "r²SCAN": 0.2, "rev-vdW-DF2": 0.12, "PBE0-D3(BJ)": -0.03}, "top": {"r²SCAN+rVV10": -0.08, "r²SCAN": 0.2, "rev-vdW-DF2": 0.13, "PBE0-D3(BJ)": -0.02}, "products": {"r²SCAN+rVV10": -0.52, "r²SCAN": -0.24, "rev-vdW-DF2": -0.24, "PBE0-D3(BJ)": -0.48}}, "barrier_eV": {"r²SCAN+rVV10": 0.01, "r²SCAN": 0.01, "rev-vdW-DF2": 0.01, "PBE0-D3(BJ)": 0.01}, "r²SCAN+rVV10": {"zero-point_energies_to_add_eV": {"before the top": 0.1, "top": 0.05, "products": 0.13}, "bare_film": {"M's_neighbours_Å": "O 2.04, O 2.06, O 2.07, O 2.14, O 2.18, O 2.18", "X's_neighbours_Å": "Zr 2.11, Zr 2.16, Zr 2.18", "angles_at_X_from_M_degrees": [104, 133], "distances_Å": {"M–X": 2.18}, "Bader_charges": {"M": 2.66, "X": -1.34}, "gap_at_Γ_eV": {"r²SCAN+rVV10": 3.92, "PBE0-D3(BJ)": 5.81}}, "before the top": {"distances_Å": {"M–X": 2.27, "M–Y": 2.82, "Y–H": 1.06, "X–H": 1.35}, "Bader_charges": {"M": 2.66, "X": -1.34, "Y": -1.43, "H": 0.65}, "Y's_neighbours_Å": "H 1.01, H 1.06, Al 1.94, Zr 2.60", "other_bonds_changed": {"made": {"Al–O(Y)": 1, "Zr–O(Y)": 1}}, "gap_at_Γ_eV": {"r²SCAN+rVV10": 3.98, "PBE0-D3(BJ)": 5.88}}, "top": {"distances_Å": {"M–X": 2.3, "M–Y": 2.79, "Y–H": 1.18, "X–H": 1.19}, "Bader_charges": {"M": 2.66, "X": -1.35, "Y": -1.42, "H": 0.63}, "other_bonds_changed": {"made": {"Al–O(Y)": 1, "Zr–O(Y)": 1}}, "gap_at_Γ_eV": {"r²SCAN+rVV10": 3.99, "PBE0-D3(BJ)": 5.9}}, "products": {"distances_Å": {"M–X": 2.2, "M–Y": 2.3, "Y–H": 3.54, "X–H": 0.99}, "Bader_charges": {"M": 2.68, "X": -1.43, "Y": -1.33, "H": 0.65}, "Y's_neighbours_Å": "H 0.97, Zr 2.20, Zr 2.30", "other_bonds_changed": {"made": {"Al–O(X)": 1, "Zr–O(Y)": 1}, "parted": {"O(X)–Zr": 1}}, "gap_at_Γ_eV": {"r²SCAN+rVV10": 3.94, "PBE0-D3(BJ)": 5.88}}, "atoms_about_M_at_the_top_Å": "Zr(M) 0.00 0.00 0.00; O 1.10 -1.66 -0.33; O 0.65 1.23 -1.49; O -1.25 -0.68 -1.49; O -1.95 0.44 0.79; O 0.31 1.89 1.02; O(X) -0.24 -1.02 2.05; H(H) -0.72 -1.88 1.39; O(Y) -1.53 -2.25 0.61; H -1.21 -2.82 -0.15; Zr -3.16 -0.67 -0.52; Al 1.86 -2.56 0.96; Zr -2.21 -0.33 2.64; O 1.70 0.82 3.14; O -0.82 0.77 3.59; O 1.67 -2.47 2.72; Zr 0.75 -0.87 3.92; O -1.10 -3.95 -1.25; O -3.86 -1.24 1.41; Al -3.19 -2.97 1.30; O -3.55 -2.92 -0.50; O -2.32 -2.74 2.95; O -2.26 -4.72 1.34", "rates": {"25 °C": {"free_energy_of_reaction_eV": 0.07}, "400 °C": {"free_energy_of_reaction_eV": 0.71}, "900 °C": {"free_energy_of_reaction_eV": 1.52}}}, "doubts": ["Some of these results are doubtful; see the notes after them."], "notes_on_the_results": {"doubts": ["The path's own end is only 0.02 eV under its top, so the way on to the products' lowest form may pass higher."]}}], "run_times": ["r²SCAN+rVV10 relaxation of the film alone, in VASP, 3 runs (110 atoms): 172 to 228 s each on 16 vCPUs (AMD EPYC, Intel Xeon).", "a search for the reaction's paths with the learned potential PET-MAD and D3(BJ), 3 runs (113 atoms): 7,716 to 9,642 s each on 8 vCPUs (AMD EPYC).", "r²SCAN+rVV10 search for the saddle and its two sides, in VASP, with the learned potential PET-MAD choosing the steps, 5 runs (113 atoms): 681 to 9,111 s each on 16 vCPUs (AMD EPYC, Intel Xeon).", "r²SCAN+rVV10 relaxation of the products, in VASP, with the learned potential PET-MAD choosing the steps, 6 runs (113 atoms): 209 to 269 s each on 16 vCPUs (AMD EPYC, Intel Xeon).", "single points in r²SCAN+rVV10, then rev-vdW-DF2, then r²SCAN, then PBE0-D3(BJ), in VASP, 15 runs (3 to 113 atoms): 158 to 4,509 s each on 16 vCPUs (AMD EPYC, Intel Xeon).", "r²SCAN+rVV10 vibrations of the reacting atoms, by finite differences, in VASP, 18 runs (110 to 113 atoms): 726 to 2,164 s each on 16 vCPUs (AMD EPYC, Intel Xeon).", "r²SCAN+rVV10 single points with no spin, opposed spins and as a triplet, in VASP, 9 runs (113 atoms): 486 to 2,646 s each on 16 vCPUs (AMD EPYC).", "r²SCAN+rVV10 relaxation of the film once the gas is taken out, in VASP, with the learned potential PET-MAD choosing the steps, 6 runs (110 atoms): 377 to 785 s each on 16 vCPUs (AMD EPYC, Intel Xeon).", "r²SCAN+rVV10 relaxation and vibrations of the free gas, in VASP (3 atoms): 507 s on 16 vCPUs (Intel Xeon)."]}